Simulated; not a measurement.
{"property": "capture of carriers at a defect's level", "host": "silicon", "formula": "Si", "space_group": "Fd-3m", "defect": "an interstitial Fe next to an interstitial H", "symbol": "Fe_i–H_i", "level": "(+1/0)", "method": "Every value is calculated by DFT, and not measured, in our plane-wave PAW DFT code. Each is under its method's name: the screened hybrid HSE06; DD-r²SCAN, which is r²SCAN with a share of 1/ε∞ = 0.089 of unscreened exact exchange; the middle-range hybrid HISS; or plain r²SCAN, whose gap is too narrow. The cell has 216 sites, on r²SCAN's lattice, with a shifted 2×2×2 k-mesh and smooth cutoffs centred on 480 eV (HSE06 and HISS) and 510 eV (DD-r²SCAN and r²SCAN). Each charge's start came from a search of many sites, shapes and spins in r²SCAN and HSE06. HSE06 relaxed those starts. To find two states that a downhill path joins, one charge's structure is then given the other charge and relaxed. Each method relaxed both states at those spins, and followed each along the line through the minima, with closed shells kept unpolarised. Lower electronic states were searched for at both minima's structures, and not at the other points. The points take a looser SCF tolerance than the default, which moved a test's energy by under 0.2 meV. Where the carrier leaves its orbital on the defect, the difference of the two curves is extended as a straight line. Levels have Kumagai and Oba's correction (Phys. Rev. B 89, 195205), and count from that method's own band edges. Cross-sections follow Alkauskas, Yan and Van de Walle (Phys. Rev. B 90, 075202), on each method's anharmonic curves. All take HSE06's electron–phonon coupling with the bands within 26 meV of the edge, uncorrected for the cell's charge, and a point charge's Sommerfeld factor at HSE06's harmonic mean mass. That analysis is by our own code. There is no spin–orbit coupling, dispersion term, vibrational entropy or narrowing of the gap by vibrations.", "lab_check": {"result": "This kind missed most of the marks that were set before it was compared with measurements. Only its levels passed. The figures are HSE06's, mostly for Si, Ge and GaN, and no gate oxide or silicon nitride was checked.", "levels": "Passed in HSE06 and DD-r²SCAN, and missed in the other two. 55 of 57 were found, and missed by 0.13 eV on average (10% of the gap), and by up to 0.67. DD-r²SCAN's missed by 0.13, HISS's by 0.18 and r²SCAN's by 0.28. Differences within a host missed by 0.14 eV, which is 90% of their mean size, though those over 0.2 eV had the right sign in 93% of pairs. The only three in oxides (Ga₂O₃ and ZnO) were all about 0.4 eV too shallow (34 to 71% of their depth). HSE06's gaps of GaN and AlN are 8% too narrow, and the other hybrids' 5 to 16% too wide. Oxides' gaps may be further off.", "relaxation_energies": "Missed. 20 were too large by 0.17 eV on average (53% of the measured mean), as an offset and not a factor, and the other hybrids' were larger still. In GaN about 0.07 eV of that comes from how the measured ones are defined. Changes within a host were good to 28%, and those over 0.1 eV had the right sign in 96% of pairs. Ten phonon energies were 37% too low, largely as they leave out the ions beyond the cell.", "light": "Missed. All 16 energies were too low, by 0.45 eV on average (17%; DD-r²SCAN's missed by 12% and HISS's by 11%) and by up to 1.3 in ZnO, though changes over 0.2 eV within a host all had the right sign. Ten widths in GaN were within 11% on average, but their order was unreliable.", "cross_sections": "Missed badly. 30 of 44 got a value. The 16 that release under three times their relaxation energy were off by a median factor of 10, and by up to 10⁵. The other 14 were off by a median factor of about 6,000, and by up to 10¹⁰ or more, nearly all too low, as were all 7 at attractive centres.", "barriers": "Missed. The cross-sections' own had a value for only 11, which missed by 0.02 eV on average, or as much as their size. Of the 16 classical barriers on the curves, 8 were under 0.1 eV, and the rest were 0.12 to 2.3 eV. So a high barrier or a small cross-section here doesn't show that the real capture is slow."}, "known_error": "A random sample, of 69 levels of 25 defects, was repeated in HSE06 in a cell about twice as large, at one k-point. In gaps over 2 eV the levels moved by 0.3% of the gap on average, the relaxation energies by 1.5% of their mean and the barriers by 5% of theirs. In narrower gaps those were 1.3%, 7% and 27%, the last mostly in a few cases. Cross-sections typically moved under twofold, but at worst by over 10⁵ (in Ge). By the later, fuller set of those repeats, about one in nine distances between the minima, and one in seven Huang–Rhys factors, moved by 10% or more. Searching 26 crossings in all coordinates changed their barriers by about 20% of their mean, and lowered 5 by over 0.1 eV. In a small cell, VASP's HSE06 repeated 172 sums of the two relaxation energies to 0.3% of their mean in the wider gaps, and to 0.5% in the narrower. In one more it ended in another electronic state, and was 55% higher. A barrier that rests on an extended curve is rough. Searching 47 defects again, with three times the random moves, found a state that was over 0.1 eV lower at 5 of their 154 stable charges (3%), all in oxides.", "definitions": "Q is the mass-weighted distance along the straight line from the higher charge's minimum (x = 0) to the lower's (x = 1). A charge's relaxation energy is its energy at the other's structure above its own minimum. Its phonon energy is from the cell's curvature along Q about that minimum, and its Huang–Rhys factor counts the phonons in its relaxation. A barrier on the curves is the least classical energy at which the two states meet, with the carrier at its band's edge. Tunnelling or a crossing off the line can make a real activation energy far lower, and a repulsive centre's field adds to it. Marcus's is (released − λ)²/4λ, for the mean relaxation energy λ, where the two are within twofold. A capture is inverted if it releases more than the final charge's relaxation energy. Light's energies are vertical ones, between the level and that band's edge. They're given where they lie in the gap and both charges keep the carrier on the defect, and don't show that it glows. A width is at half height, for a Gaussian. It takes one vibration along the line for all those in the cell, and so is narrower than they would give wherever soft and stiff ones both take part. A cross-section is for direct capture by many phonons alone, into one final structure, and is the coefficient over √(3kT/m), with the density-of-states mass. It leaves out capture through excited or hydrogen-like states, other vibrations, Auger capture and light, so a real one can be far larger. The carrier is taken to be in its band, though many oxides trap holes by themselves. A host's atom between the sites, with an empty site beside it, has sometimes just swung aside by about 1 Å, with its bonds whole. A small v is a vacancy.", "notes_with_values_in_HSE06_unless_they_name_another_method": ["Some of these results are doubtful; see the notes after them."], "band_gap_eV": {"HSE06": 1.14, "DD-r²SCAN": 1.15, "HISS": 1.42, "r²SCAN": 0.77}, "level_above_valence_band_eV": {"HSE06": 0.2, "DD-r²SCAN": 0.2, "HISS": 0.38, "r²SCAN": 0.06}, "distance_between_the_minima_u½Å": {"HSE06": 1.31, "DD-r²SCAN": 1.13, "HISS": 1.44, "r²SCAN": 1.01}, "longest_move_of_an_atom_Å": {"HSE06": 0.14, "DD-r²SCAN": 0.12, "HISS": 0.16, "r²SCAN": 0.11}, "states": [{"charge": 1, "net_spin_μB": 2, "structure_in_HSE06": "One Fe lies between the sites, with 9 Si at 2.34 to 2.93 Å. One H lies between the sites, with 1 Si at 1.53 Å. Those two atoms are 3.38 Å apart.", "relaxation_energy_eV": {"HSE06": 0.09, "DD-r²SCAN": 0.08, "HISS": 0.11, "r²SCAN": 0.06}, "phonon_energy_meV": {"HSE06": 22, "DD-r²SCAN": 23, "HISS": 22, "r²SCAN": 23}, "Huang_Rhys_factor": {"HSE06": 4.3, "DD-r²SCAN": 3.4, "HISS": 5.2, "r²SCAN": 2.8}}, {"charge": 0, "net_spin_μB": 3, "structure_in_HSE06": "One Fe lies between the sites, with 10 Si at 2.38 to 2.94 Å. One H lies between the sites, with 1 Si at 1.57 Å. Those two atoms are 3.47 Å apart.", "relaxation_energy_eV": {"HSE06": 0.1, "DD-r²SCAN": 0.08, "HISS": 0.12, "r²SCAN": 0.07}, "phonon_energy_meV": {"HSE06": 22, "DD-r²SCAN": 24, "HISS": 22, "r²SCAN": 24}, "Huang_Rhys_factor": {"HSE06": 4.4, "DD-r²SCAN": 3.5, "HISS": 5.3, "r²SCAN": 2.9}}], "electron_capture": {"reaction": "Fe_i–H_i(+1) + e⁻ → Fe_i–H_i(0)", "centre": "attractive", "energy_released_eV": {"HSE06": 0.94, "DD-r²SCAN": 0.95, "HISS": 1.04, "r²SCAN": 0.72}, "barrier_rests_on_an_extended_curve_in": "HSE06, DD-r²SCAN and HISS", "barrier_on_the_curves_eV": {"HSE06": "over 2.5", "DD-r²SCAN": "over 2.5", "HISS": "1.7 to over 2.5, by where the extension begins", "r²SCAN": "not found, as too few points count"}, "Marcus's_barrier_eV": {"HSE06": 1.87, "DD-r²SCAN": 2.3, "HISS": 1.85, "r²SCAN": 1.57}, "emitted_light_eV": {"HSE06": 0.85, "DD-r²SCAN": 0.86, "HISS": 0.92, "r²SCAN": 0.65}, "its_width_at_0_K_eV": {"HSE06": 0.11, "DD-r²SCAN": 0.1, "HISS": 0.12, "r²SCAN": 0.1}, "absorbed_light_that_frees_the_carrier_eV": {"HSE06": 1.04, "DD-r²SCAN": 1.03, "HISS": 1.16}, "doubts_on_the_cross_section": "In HSE06 the capture releases over three times its relaxation energy, where one vibration gives far too little, and other routes usually take over. An attractive centre often captures much faster through its hydrogen-like states.", "direct_multiphonon_cross_section_at_300_K_cm²": {"HSE06": "under 1e-24", "DD-r²SCAN": "under 1e-24"}, "in_HSE06": {"coupling_eV_per_u½Å": 0.01, "coupling_taken_at": "Fe_i–H_i(0)", "Sommerfeld_factor_at_300_K": 7.4}}, "hole_capture": {"reaction": "Fe_i–H_i(0) + h⁺ → Fe_i–H_i(+1)", "centre": "neutral", "energy_released_eV": {"HSE06": 0.2, "DD-r²SCAN": 0.2, "HISS": 0.38, "r²SCAN": 0.06}, "barrier_on_the_curves_eV": {"HSE06": 0.03, "DD-r²SCAN": 0.06, "HISS": 0.25, "r²SCAN": 0.0}, "Marcus's_barrier_eV": {"HSE06": 0.03, "DD-r²SCAN": 0.04, "HISS": 0.15, "r²SCAN": 0.0}, "emitted_light_eV": {"HSE06": 0.1, "DD-r²SCAN": 0.12, "HISS": 0.27}, "its_width_at_0_K_eV": {"HISS": 0.11}, "absorbed_light_that_frees_the_carrier_eV": {"HSE06": 0.3, "DD-r²SCAN": 0.28, "HISS": 0.5, "r²SCAN": 0.13}, "direct_multiphonon_cross_section_at_300_K_cm²": {"HSE06": 7.9e-15, "DD-r²SCAN": 4.1e-15, "HISS": 8.1e-17, "r²SCAN": 6.6e-15}, "its_range_among_the_hybrids_in_decades": 2.0, "in_HSE06": {"coupling_eV_per_u½Å": 0.02, "coupling_taken_at": "Fe_i–H_i(+1)", "Sommerfeld_factor_at_300_K": 1.0, "coefficient_at_300_K_cm³_per_s": 1.2e-07, "cross_section_cm²": {"150 K": 7e-15, "450 K": 7.9e-15}, "its_activation_energy_near_300_K_eV": 0.0}}, "agreement_between_methods": {"the_level_lies": {"in the gap's lower half": "HSE06, DD-r²SCAN, HISS and r²SCAN"}, "the_lower_barrier_on_the_curves_is": {"the hole's": "HSE06 and DD-r²SCAN"}, "the_electron's_capture_is": {"inverted": "HSE06, DD-r²SCAN, HISS and r²SCAN"}, "the_hole's_capture_is": {"inverted": "HSE06, DD-r²SCAN and HISS", "not inverted": "r²SCAN"}, "range_of_λ_among_the_hybrids_as_percent_of_its_mean": 35}, "atoms_in_HSE06": {"orbital_that_takes_the_carrier": "By Löwdin's projections at x = 0.5 and one k-point, which can make like atoms differ, it has 30% on Si2 (mostly p), 8% on Fe1 (mostly d) and 8% on H1 (mostly s), and 12% on the half of the atoms that is furthest from the defect.", "bonds_and_near_distances_that_change_most_Å_from_+1_to_0": ["Si8–Fe1 2.607 → 2.538", "Si7–Fe1 2.607 → 2.538", "Si14–Fe1 2.932 → 2.877", "Si13–Fe1 2.931 → 2.877", "Si1–Fe1 2.337 → 2.378", "Si1–H1 1.533 → 1.574"], "columns": "atom | place at x = 0, in Å from the defect's middle | move to x = 1, in Å | moments at x = 0 and 1, in μB", "nearest_atoms": ["Fe1 | 1.19 0.10 -1.19 | 0.02 -0.09 -0.02 | 2.49 2.66", "H1 | -1.19 -0.10 1.19 | -0.05 0.00 0.05 | -0.04 0.01", "Si1 | -0.36 0.89 0.36 | 0.00 -0.03 -0.01 | -0.02 0.03", "Si2 | 1.38 2.49 -1.38 | -0.09 -0.04 0.09 | -0.16 0.07", "Si3 | -2.76 -1.58 -0.01 | 0.00 0.00 0.01 | -0.01 0.01", "Si4 | 0.01 -1.58 2.76 | -0.01 0.00 0.00 | -0.01 0.01", "Si5 | 2.79 1.17 -2.79 | -0.03 0.07 0.03 | 0.00 0.03", "Si6 | -2.75 1.20 2.75 | 0.01 -0.01 -0.01 | -0.01 0.00", "Si7 | -0.03 -1.58 -2.76 | 0.00 0.01 0.01 | 0.02 0.02", "Si8 | 2.76 -1.58 0.03 | -0.01 0.01 0.00 | 0.02 0.02", "Si9 | -1.47 -0.25 -1.47 | 0.00 0.01 0.03 | -0.05 -0.01", "Si10 | 1.47 -0.25 1.47 | -0.03 0.01 0.00 | -0.05 -0.01", "Si11 | -1.44 2.65 1.44 | 0.01 -0.03 -0.01 | -0.01 0.00", "Si12 | -1.36 -2.90 1.36 | -0.01 -0.01 0.01 | -0.01 0.00", "Si13 | 1.36 -0.19 -4.10 | 0.01 0.02 0.03 | 0.01 0.01", "Si14 | 4.10 -0.19 -1.36 | -0.03 0.02 -0.01 | 0.01 0.01"]}, "curves_in_HSE06": {"columns": "x | Q in u½Å | the cell's energy in eV above its own minimum, of Fe_i–H_i(+1) | of Fe_i–H_i(0). Brackets mark a point that the curve leaves out, as one charge's electrons are changing their state there or before it, and a dash one that wasn't obtained.", "points": ["-5.23 | -6.83 | 2.607 | (3.228)", "-3.67 | -4.79 | 1.292 | 1.894", "-2.44 | -3.18 | 0.609 | 1.105", "-1.21 | -1.58 | 0.146 | 0.466", "0.00 | 0.00 | 0.000 | 0.098", "0.25 | 0.33 | 0.006 | 0.055", "0.50 | 0.65 | 0.024 | 0.025", "0.75 | 0.98 | 0.053 | 0.006", "1.00 | 1.31 | 0.094 | 0.000", "2.18 | 2.85 | 0.440 | 0.148", "3.36 | 4.39 | (1.019) | 0.620", "4.49 | 5.86 | – | 1.420", "5.62 | 7.34 | – | 2.623"]}, "repeats": {"HSE06_in_64_sites_at_one_k_point": {"level_above_valence_band_eV": 0.06, "distance_u½Å": 1.26, "relaxation_energies_eV": [0.09, 0.1], "barriers_eV": {"electron": 2.47, "hole": 0.0}, "sum_of_that_cell's_own_two_relaxation_energies_at_those_structures_eV": {"HSE06 in our DFT code": 0.192, "HSE06 in VASP 6.6.1, at 600 eV": 0.193}}}, "host_crystal": {"primitive_cell_Å": ["0.0000 2.7221 -2.7221", "-2.7221 -2.7221 0.0000", "0.0000 2.7221 2.7221"], "supercell_matrix": [[-3, -6, -3], [-3, 0, 3], [-3, 0, -3]], "nearest_image_Å": 16.3, "means_over_directions_in_HSE06": {"optical_permittivity": 11.22, "static_permittivity": 11.2}, "masses_of_one_band_and_valley_in_HSE06": {"electron": {"density_of_states": 0.32, "harmonic_mean": 0.26}, "hole": {"density_of_states": 0.57, "harmonic_mean": 0.22}}}, "notes_on_the_results": {"notes_with_values_in_HSE06_unless_they_name_another_method": ["This Fe_i–H_i(+1) lies 0.27 eV above the lowest that was found at that charge, and so is metastable. The level between the two charges' lowest states is at 0.47 eV from the valence band's edge.", "In r²SCAN the search's lowest Fe_i–H_i(0) had a net spin of 1 μB, but that method's values here are at HSE06's spin.", "In HISS the range of the electron's barrier includes an extension from a point at which two orbitals seem to mix, which tends to be too high."]}, "run_times": ["HSE06 relaxation and search for lower electronic states in our DFT code, 3 runs (218 atoms): 65 to 114 s each on one H200.", "HSE06 relaxation and search for lower electronic states in our DFT code (218 atoms): 178 s on one H100.", "HSE06 in our DFT code: both charges' relaxations, the points of both curves, and the searches for lower electronic states, 2 runs (66 to 218 atoms): 184 to 1,204 s each on one H200.", "HSE06 relaxation of the perfect supercell, and band edges in the primitive cell, in our DFT code, 2 runs (64 to 216 atoms): 13 to 28 s each on one H200.", "HSE06 electron–phonon couplings with the band edges in our DFT code (218 atoms): 891 s on one H200.", "DD-r²SCAN in our DFT code: both charges' relaxations, the points of both curves, and the searches for lower electronic states (218 atoms): 1,251 s on one H200.", "DD-r²SCAN relaxation of the perfect supercell, and band edges in the primitive cell, in our DFT code (216 atoms): 21 s on one H200.", "HISS in our DFT code: both charges' relaxations, the points of both curves, and the searches for lower electronic states (218 atoms): 1,522 s on one H200.", "HISS relaxation of the perfect supercell, and band edges in the primitive cell, in our DFT code (216 atoms): 29 s on one H200.", "r²SCAN in our DFT code: both charges' relaxations, the points of both curves, and the searches for lower electronic states (218 atoms): 6,269 s on 32 vCPUs (Intel Xeon).", "r²SCAN relaxation of the perfect supercell, and band edges in the primitive cell, in our DFT code (216 atoms): 48 s on 32 vCPUs (AMD EPYC)."]}